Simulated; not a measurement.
{"formula": "Cr2IrTe6", "space_group": "C2/m", "property": "electric field gradients and quadrupole couplings", "method": {"name": "r²SCAN+rVV10", "program": "dft", "known_error": "These runs use the DFT code's usual PAW data, as the ground state did."}, "notes": ["The gradients are for atoms at rest. Vzz is the tensor's principal value of largest size. A coupling is the size of eQVzz/h, for the isotope's tabulated quadrupole moment Q (Stone, IAEA, INDC(NDS)-0833, 2021). A site's number counts its element's sites in the structure's order.", "Spin–orbit coupling is left out, which can move the gradients at and beside Ir and Te. In our tests it moved some heavy elements' by next to nothing, and Bi's in Bi₂Se₃ by over half.", "The gradients are those of the magnetic state, whose order, uneven filling of the orbitals or slight distortion can give a site a gradient or an asymmetry that the structure's symmetry forbids. Where it makes a site's atoms differ, the largest is given. An NQR line leaves out the hyperfine field of that order, which would split it.", "The remaining notes are on the crystal's structure and ground state.", "r²SCAN+rVV10 can give a metal moments that are too large, or that the real one lacks, and can choose the wrong order."], "caution": "Some of these results are doubtful; see the notes after them.", "structure": {"cell": {"a": 13.497, "b": 3.91, "c": 8.896, "beta": 101.44}, "sites": [["Cr", "4i", 0.3294, 0, 0.6616], ["Ir", "2a", 0, 0, 0], ["Te", "4i", 0.0291, 0, 0.3054], ["Te", "4i", 0.3099, 0, 0.3532], ["Te", "4i", 0.3641, 0, 0.9728]], "relaxed_in": "r²SCAN+rVV10", "starting_structure": "a calculated one from the Alexandria database"}, "values": {"sites": {"Cr": {"Vzz_1e21_V_per_m2": 0.69, "asymmetry": 0.39, "isotope": "53Cr", "quadrupole_coupling_size_MHz": 2.51, "highest_NQR_line_MHz": 1.29}, "Ir": {"Vzz_1e21_V_per_m2": 3.52, "asymmetry": 0.64, "Vzz_axis": "at 53° to its shortest bond (to Te)", "isotope": "191Ir", "quadrupole_coupling_size_MHz": 69.4, "highest_NQR_line_MHz": 37.0}, "Te1": {"Vzz_1e21_V_per_m2": 15.1, "asymmetry": 0.04}, "Te2": {"Vzz_1e21_V_per_m2": -4.23, "asymmetry": 0.93}, "Te3": {"Vzz_1e21_V_per_m2": -10.3, "asymmetry": 0.67}}}, "ground_state": {"method": "r²SCAN+rVV10", "program": "dft", "energy_above_hull_meV_per_atom": 56, "magnetic_order": "antiferromagnetic"}, "notes_on_the_results": {"notes": ["By Löwdin's projections in the DFT code, Ir's d orbitals hold 8.10 electrons, and dxy + dx²−y² − (dxz + dyz)/2 − dz² is +0.03, with z along the axis of Vzz. These counts move charge from anions to cations, so they compare only between sites with like neighbours, and to about 0.03 electron. A positive imbalance makes Vzz more positive, but uneven p orbitals, which aren't counted, often outweigh it.", "The gradient at Ir is less sure than the known error says.", "At Cr, Te1, Te2 and Te3, a coarser mesh of k-points may change the gradient by up to a quarter, or by 0.04 × 10²¹ V/m² where it is small.", "Where the asymmetry is near 1, Vzz's sign and axis say little."]}, "run_times": {"this_property": ["r²SCAN+rVV10 single point with electric field gradients (18 atoms, 400 k-points, spin-polarised): 3.2 min on 16 vCPUs (Intel Xeon).", "r²SCAN+rVV10 single point with electric field gradients on a coarser k-mesh as a check (18 atoms, 216 k-points, spin-polarised): 99 s on 16 vCPUs (Intel Xeon).", "r²SCAN+rVV10 single point (18 atoms, 240 k-points, spin-polarised): 73 s on 16 vCPUs (AMD EPYC).", "Together these used 98 vCPU-minutes."]}}